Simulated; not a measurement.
{"formula": "Ti3AlC2", "space_group": "P6_3/mmc", "property": "relaxed structure and ground state", "method": {"name": "revPBE+D3", "program": "dft", "in_general": "The crystal is relaxed with density functional theory in a plane-wave PAW code, using revPBE+D3, with spin. That is revPBE, a GGA functional, with the D3(BJ) correction for dispersion forces. DFT starts from a learned potential's guess (PET-MAD or PET-OMat) where that lies near the starting structure, and from the starting structure too where the guess goes far. A few collinear magnetic orders are tried wherever a moment survives, and the relaxation keeps the starting symmetry unless such an order lowers it. All this is at 0 K, for perfectly ordered crystals, without zero-point energy, spin–orbit coupling or a Hubbard U."}, "values": {"volume_Å3_per_atom": 12.11, "density_g_per_cm3": 4.45, "formation_energy_eV_per_atom": -0.811, "band_gap_eV": 0.0, "magnetic_order": "none"}, "structure": {"cell": {"a": 3.027, "c": 18.31}, "sites": [["Ti", "2a", 0, 0, 0], ["Ti", "4f", "1/3", "2/3", 0.1286], ["Al", "2b", 0, 0, 0.25], ["C", "4f", "1/3", "2/3", 0.5697]], "relaxed_in": "revPBE+D3", "starting_structure": "a calculated one from the Materials Project", "before_relaxation": {"space_group": "P6_3/mmc", "cell": {"a": 3.072, "c": 18.624}, "sites": [["Ti", "2a", 0, 0, 0], ["Ti", "4f", "1/3", "2/3", 0.1274], ["Al", "2b", 0, 0, 0.25], ["C", "4f", "1/3", "2/3", 0.5695]]}}, "notes_on_the_results": {"notes": ["Relaxed Ti₃AlC₂: space group P6_3/mmc, 12 atoms in the primitive cell, 12.11 Å³ per atom, 4.45 g/cm³", "Neighbours: Ti1 has 6 C at 2.16 Å and 12 Ti (6 at 2.93 and 6 at 3.03 Å) [TiC₆ octahedron]. Ti2 has 3 C at 2.05 Å, 3 Al at 2.83 Å and 9 Ti (3 at 2.93 and 6 at 3.03 Å). Al has 6 Ti at 2.83 Å and 6 Al at 3.03 Å [anticuboctahedron]. C has 6 Ti (3 at 2.05 and 3 at 2.16 Å) [CTi₆ octahedron, angles 88 to 95°].", "Formation energy: −0.811 eV per atom, from ω-Ti (space group P6/mmm; revPBE+D3 puts this form 19 meV per atom lower than hcp Ti), fcc Al (space group Fm-3m) and graphite (space group P6_3/mmc).", "Magnetism: no moments. No lower state came from starting with parallel spins.", "Band gap (revPBE+D3): none, so it is a metal. Its electrons could fill whole bands, but these overlap the next by at least 1.72 eV. The density of states at the Fermi level, averaged over about 0.1 eV, is 0.29 per eV per atom."]}, "run_times": {"this_calculation": ["revPBE+D3 single point, 5 runs (12 atoms): from 12 s (128 k-points, spin-polarised) to 18 s (768 k-points) on 4 vCPUs (Intel Xeon), summing to 71 s.", "revPBE+D3 relaxation (12 atoms, 288 k-points, 6 steps): 19 s on 4 vCPUs (Intel Xeon).", "revPBE+D3 single point with band energies (12 atoms, 507 k-points, bands at 162 k-points): 35 s on 4 vCPUs (Intel Xeon).", "s-dftd3, D3 dispersion energies at several volumes (12 atoms): 1 s on 4 vCPUs (Intel Xeon).", "Together these used 8.4 vCPU-minutes."]}}